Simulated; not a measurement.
{"formula": "PdIBr", "space_group": "P2_1/c", "property": "refractive index and optical absorption", "method": {"name": "r²SCAN+rVV10 by independent particles, moved to HSE06's gap, without excitons, local fields, phonons or spin–orbit coupling", "program": "dft", "known_error": "In our tests on 54 crystals with direct gaps over 1.2 eV, it missed the refractive index measured below the gap by 3% on average, while Abbe numbers were about a quarter too high, and absorption near the edge was often only half the measured."}, "notes": ["If p, d or f levels of I form a band edge, spin–orbit coupling mixes them, which can brighten a weak or forbidden transition, though not one that parity forbids, and can shrink the spread between polarisations.", "The onsets share the error of HSE06's gap. In our tests on nine compounds of Pd, Pt or Ir without moments, none an oxide, fluoride or chloride, HSE06 missed the measured gap by 0.3 eV on average, either way.", "Coordinates of k are in the reciprocal axes of the conventional cell."], "caution": "Some of these results are doubtful; see the notes after them.", "values": {"refractive_index_at_long_wavelengths": 3.22, "electronic_permittivity": 10.4, "refractive_index_at_589_nm": 3.85, "refractive_index_at_589_nm_by_polarisation": {"along b": 4.28, "at 46° from c": 4.12, "at 32° from a": 3.51}, "birefringence_at_long_wavelengths": 0.553, "birefringence_at_589_nm": 0.775, "abbe_number": null, "onset_of_direct_absorption_at_1_per_μm_eV": 1.63, "onset_above_band_gap_eV": 0.02, "onset_of_direct_absorption_at_10_per_μm_eV": 1.82, "direct_absorption_at_589_nm_per_μm": 45, "efficiency_of_an_ideal_solar_cell_0.5_μm_thick_by_direct_absorption_percent": 29.5}, "structure": {"cell": {"a": 6.46, "b": 8.271, "c": 6.687, "beta": 104.82}, "sites": [["Pd", "4e", 0.2349, 0.1221, -0.0007], ["I", "4e", 0.4673, 0.1593, 0.7366], ["Br", "4e", 0.0109, 0.5872, 0.2715]], "relaxed_in": "r²SCAN+rVV10", "starting_structure": "a calculated one from the Open Quantum Materials Database"}, "ground_state": {"method": "r²SCAN+rVV10", "program": "dft", "energy_above_hull_meV_per_atom": 0, "magnetic_order": "none"}, "notes_on_the_results": {"notes": ["Every transition is moved up by 0.80 eV, which makes the least direct gap 1.61 eV, as in HSE06. That is also its band gap.", "The transition across r²SCAN+rVV10's least direct gap, at the zone-boundary point k = (0.5, 0, 0), is weak: its Kane energy 2|p|²/m is 0.63 eV, as a mean over polarisations. The first transition at that point whose mean Kane energy is 1 eV or more lies 0.75 eV higher.", "Some polarisation reaches 1 per μm at 1.61 eV, and at 1.88 eV all of them do, a spread of 0.27 eV. The first polarisation lies at 46° from c and the last at 37° from a, 84° apart.", "Up to 9 eV, the mean ε₂, smoothed by 0.1 eV, has peaks of 17 at 2.0 eV and 21 at 2.4 eV.", "Light of 589 nm lies above the direct gap, so the index there is the real part of a complex one, which we haven't tested and which can change fast with the wavelength. The mean index doesn't rise from 656 nm to 486, where it is 5.22 and 3.06, so it has no Abbe number.", "Sunlight (AM1.5G) offers 25.1 mA/cm² above the band gap of 1.61 eV, of which a film 500 nm thick on a mirror, with no reflection at its front, absorbs 24.4. With only the radiative loss of a perfect absorber with that gap, a film's efficiency would be 29.5%.", "Spin–orbit coupling, which is left out, narrows the least direct gap by 0.05 eV, and may move the onsets by as much.", "The remaining notes are on the crystal's structure and ground state.", "In our tests on compounds of Rh, Ir, Pd, Pt or Au with oxygen or a halogen, so narrow a gap in r²SCAN+rVV10 was typically 45 to 65% narrower than HSE06's, which may itself be too wide."]}, "run_times": {"this_property": ["HSE06 single point with band energies, 2 runs (12 atoms, 48 k-points): 22 s (bands at 1 k-point) and 28 s (bands at 7 k-points) on 32 vCPUs (Intel Xeon).", "r²SCAN+rVV10 single point with independent-particle optics (12 atoms, 108 k-points, 166 bands, k·p interpolation between the k-points): 35 s on 16 vCPUs (Intel Xeon).", "r²SCAN+rVV10 single point with independent-particle optics (12 atoms, 108 k-points, 1 k-point for the optics, 40 empty bands): 25 s on 16 vCPUs (Intel Xeon).", "Together these used 43 vCPU-minutes."]}}